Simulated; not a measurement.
{"formula": "KCo2Se3", "space_group": "P2_1/m", "property": "magnetic ordering temperature, exchange couplings and magnons", "method": {"name": "r²SCAN linear response, with a classical Monte Carlo", "program": "The DFT code and UppASD 6.0.2"}, "notes": ["These values belong to the calculated collinear order, which may well not be the real one, and another order would have others.", "The spins are turned slightly, with all the electrons free to relax, and the energy is mapped on E = −Σ J e·e over pairs of unit vectors, so a positive J favours parallel spins.", "The model leaves out anisotropy, which can hold a collinear order against a small gain.", "The Curie–Weiss temperature is much rougher than an ordering temperature, and can have the wrong sign where couplings compete.", "A coupling's neighbours are the number of such pairs that an atom of its first site has, on average.", "With the same couplings, quantum spins S would have mean-field and Curie–Weiss temperatures (S + 1)/S times as large as these classical ones.", "An element's sites are numbered as they come in the structure.", "The remaining notes are on the crystal's structure and ground state.", "A non-collinear magnetic order, of which none was calculated, may be lower.", "r²SCAN's large moments can open a gap in a chalcogenide or pnictide of Fe, Co or Ni that is really a metal, as FeSe is, though a real gap may also be over twice as wide.", "r²SCAN can choose the wrong magnetic order, or give one to a crystal that really has none."], "caution": "Some of these results are doubtful; see the notes after them.", "values": {"neel_temperature_K": null, "mean_field_temperature_K": null, "curie_weiss_temperature_K": 238, "model_keeps_the_order": false, "magnon_bandwidth_meV": null, "mean_spins_with_what_they_induce_μB": {"Co2": 2.66}, "chief_couplings": [{"pair": "Co2–Co2", "distance_Å": 2.51, "neighbours": 1, "spins": "parallel", "J_meV": 96.4}, {"pair": "Co2–Co2", "distance_Å": 2.51, "neighbours": 1, "spins": "opposed", "J_meV": -10.0}, {"pair": "Co2–Co2", "distance_Å": 3.68, "neighbours": 2, "spins": "opposed", "J_meV": -13.3}, {"pair": "Co2–Co2", "distance_Å": 5.77, "neighbours": 1, "spins": "parallel", "J_meV": 4.2}, {"pair": "Co2–Co2", "distance_Å": 5.77, "neighbours": 1, "spins": "opposed", "J_meV": -2.7}, {"pair": "Co2–Co2", "distance_Å": 8.47, "neighbours": 1, "spins": "opposed", "J_meV": -0.23}, {"pair": "Co2–Co2", "distance_Å": 8.47, "neighbours": 1, "spins": "parallel", "J_meV": 0.02}, {"pair": "Co2–Co2", "distance_Å": 9.78, "neighbours": 1, "spins": "parallel", "J_meV": -1.2}, {"pair": "Co2–Co2", "distance_Å": 9.78, "neighbours": 1, "spins": "opposed", "J_meV": -0.5}, {"pair": "Co2–Co2", "distance_Å": 9.78, "neighbours": 2, "spins": "opposed", "J_meV": -0.2}]}, "structure": {"cell": {"a": 8.346, "b": 3.676, "c": 9.773, "beta": 118.2}, "sites": [["K", "2e", 0.0255, 0.25, 0.2505], ["Co", "2e", 0.4817, 0.25, 0.1482], ["Co", "2e", 0.5131, 0.25, 0.592], ["Se", "2e", 0.3453, 0.25, 0.8743], ["Se", "2e", 0.6807, 0.25, 0.4367], ["Se", "2e", 0.7213, 0.25, 0.859]], "relaxed_in": "r²SCAN", "starting_structure": "a calculated one from the Open Quantum Materials Database"}, "ground_state": {"method": "r²SCAN", "program": "dft", "energy_above_hull_meV_per_atom": 49, "magnetic_order": "antiferromagnetic"}, "notes_on_the_results": {"notes": ["With all its spins parallel, the crystal lies 36 meV per spin above this order in r²SCAN, which is far more than in the model. So its spins don't follow the model, and none of these values can be relied on.", "In this calculation it is an insulator. The moment on Se3 (0.15 μB) counts as induced, and not as a spin. Induced moments are by Hirshfeld's partitioning.", "All of one atom's couplings add up to: Co2 +141 meV. In such a sum each counts as positive where it favours this order. The model fades them out between 7 and 14 Å, and each sum is of the faded ones, though the chief couplings are given whole. Pairs that the crystal's symmetry relates have different couplings in this order, which no Heisenberg model on a rigid lattice would give. One cause may be that the order strains the cell, so that the pairs' lengths differ from those listed by up to 0.16 Å. The couplings are therefore averaged, and then add up to: Co2 +28.5 meV. In the model, parallel spins lie 16 meV per spin below this order, with the structure held.", "Cooled in UppASD, the model ends in another collinear order, 18 meV per spin below this order. That gain is 56.3% of the cooled state's energy. In that state the Co2–Co2 pairs at 2.51 Å that are opposed in this order have a mean cosine of +1.00, and the Co2–Co2 pairs at 3.68 Å that are opposed in this order have a mean cosine of +1.00. That is for the averaged couplings. With those that were calculated, a small turn lowers this order's energy.", "In a classical Monte Carlo (UppASD) the cooled state orders at 35 K, against 252 K in mean field. Since that state isn't the collinear order that was calculated, neither of its temperatures is given as a value. Couplings from small turns may not hold so far from the calculated order, so they suggest only that turning some spins would lower it. In one direction its order has next to no stiffness, since its layers or chains are hardly coupled or since couplings cancel, and a lone layer or chain of such spins never quite orders. So the Monte Carlo's figure is only an estimate: the temperature at which the order spreads across the finite sample that was simulated, or across one of its layers. Whether and where the real crystal orders would depend on its anisotropy and on quantum fluctuations, which are left out.", "The response is on a k-mesh of 64 points, with a smearing of 0.05 eV.", "The remaining notes are on the crystal's structure and ground state.", "In its magnetic order, a distortion strains the crystal by up to 1.6% and shifts atoms by up to 0.06 Å, which is averaged out in the structure that is given."]}, "run_times": {"this_property": ["r²SCAN single point (24 atoms, 36 k-points, spin-polarised, light settings): 30 s on 16 vCPUs (Intel Xeon).", "r²SCAN single point with exchange couplings (24 atoms, 64 k-points, spin-polarised): 6.2 min on 16 vCPUs (Intel Xeon).", "UppASD, classical Heisenberg Monte Carlo temperature scan with the model's ground state (4 spins and 162 couplings per cell, supercells of some thousands of spins): 1.9 min on 2 vCPUs (AMD EPYC).", "Together these used 1.9 vCPU-hours."]}}